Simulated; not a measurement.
{"formula": "Rb3Cu2AuCl8", "space_group": "P-3m1", "property": "relaxed structure and formation energy", "method": {"name": "r²SCAN+rVV10", "program": "dft"}, "notes": ["A learned potential took the relaxation's first steps, and DFT finished it. No distortion of lower symmetry was looked for, except any that an order of spins or orbitals brings, so the crystal may be unstable against one.", "The values with spin–orbit coupling rest on a further run, with no atom moved. All the others leave it out.", "The hull is built from a list of measured and predicted phases of these elements, in the same method. Most of those were relaxed by a learned potential and then loosely by DFT, which in a few left the potential's cell as it was.", "In our tests the cohesive energies of 22 transition metals missed by 0.4 eV per atom on average, and a compound carries its elements' errors in proportion.", "The states at the Fermi level are averaged over about 0.1 eV.", "A label such as Rb1 counts that element's sites, in the structure's order.", "The formation energy is relative to bcc Rb, fcc Cu, fcc Au and Cl₂ molecules.", "Our list of phases has no other structure of this formula, so none was compared.", "r²SCAN binds monovalent Cu in halides too weakly against divalent Cu and the metal, by 0.3 to 0.5 eV for each Cu atom in our tests against measurement. So it makes the real CuCl, CuBr and CuI unstable, and halides with less Cu too stable."], "structure": {"cell": {"a": 6.893, "c": 9.136}, "sites": [["Rb", "1a", 0, 0, 0], ["Rb", "2d", "1/3", "2/3", 0.3782], ["Cu", "2d", "1/3", "2/3", 0.8034], ["Au", "1b", 0, 0, 0.5], ["Cl", "2d", "1/3", "2/3", 0.0392], ["Cl", "6i", 0.1682, 0.8318, 0.6751]], "relaxed_in": "r²SCAN+rVV10", "before_relaxation": {"source": "a calculated one from the Alexandria database", "space_group": "P-3m1", "cell": {"a": 7.122, "c": 9.324}, "sites": [["Rb", "1a", 0, 0, 0], ["Rb", "2d", "1/3", "2/3", 0.3683], ["Cu", "2d", "1/3", "2/3", 0.7927], ["Au", "1b", 0, 0, 0.5], ["Cl", "2d", "1/3", "2/3", 0.0259], ["Cl", "6i", 0.1689, 0.8311, 0.6701]]}}, "values": {"formation_energy_eV_per_atom": -1.336, "energy_above_hull_meV_per_atom": 90, "cohesive_energy_eV_per_atom": 3.13, "band_gap_eV": 0.0, "states_at_fermi_level_per_eV_per_atom": 0.31, "unenhanced_sommerfeld_coefficient_mJ_per_K2_per_mol_of_atoms": 0.72, "density_g_per_cm3": 3.82, "volume_Å3_per_atom": 26.85, "magnetic_order": "none", "formation_energy_with_spin_orbit_eV_per_atom": -1.335, "band_gap_with_spin_orbit_eV": 0.0, "states_at_fermi_level_with_spin_orbit_per_eV_per_atom": 0.31, "dimensions_of_bonding": 3, "is_polar": false, "nearest_neighbours_Å": {"Cu–Cl": 2.15, "Au–Cl": 2.57, "Rb–Cl": 3.1}, "neighbours": {"Rb1": "12 Cl (6 at 3.58 and 6 at 4.00 Å) [RbCl₁₂ icosahedron]", "Rb2": "10 Cl (1 at 3.10, 3 at 3.35 and 6 at 3.48 Å)", "Cu": "4 Cl (1 at 2.15 and 3 at 2.29 Å) [CuCl₄ tetrahedron, angles 96 to 121°]", "Au": "6 Cl at 2.57 Å [AuCl₆ octahedron, angles 85 to 95°]", "Cl1": "1 Cu at 2.15 Å and 4 Rb (1 at 3.10 and 3 at 4.00 Å)", "Cl2": "1 Cu at 2.29 Å, 1 Au at 2.57 Å (Cu–Cl–Au 172°) and 4 Rb (1 at 3.35, 2 at 3.48 and 1 at 3.58 Å)"}, "shortest_distances_of_other_pairs_Å": {"Rb–Cu": 3.88}, "lowest_mixture_of_other_formulas": [{"formula": "RbCuCl3", "space_group": "I4/mcm", "share_of_atoms": 0.357, "formation_energy_eV_per_atom": -1.451, "structure_is_from": "the Materials Project"}, {"formula": "Rb2CuAuCl6", "space_group": "I4/mmm", "share_of_atoms": 0.357, "formation_energy_eV_per_atom": -1.357, "structure_is_from": "OQMD"}, {"formula": "Rb2CuCl4", "space_group": "Cmce", "share_of_atoms": 0.25, "formation_energy_eV_per_atom": -1.693, "structure_is_from": "the Materials Project"}, {"formula": "Au", "share_of_atoms": 0.036}], "energy_above_that_mixture_meV_per_atom": 90}, "notes_on_the_results": {"notes": ["Through its 4 Cl, Cu shares corners with 3 Au. Through its 6 Cl, Au shares corners with 6 Cu. That count leaves out Rb.", "No lower state came from starting with parallel or opposed spins.", "Its Fermi level lies about 0.2 eV below a gap of about 2.0 eV, with 2 holes between them for every 14 atoms."], "on_the_method": {"known_error": "On compounds with a large volume per atom in our tests, it missed measured formation enthalpies by 0.06 eV per atom and volumes by 1.7% on average. Its competing phases and elements may have used any of our builds. Put on one zero, their energies agreed within 0.13 meV per atom in nine of ten, but about one magnetic run in fifty ended in another state."}}, "run_times": {"relaxation_and_ground_state": ["The learned potential PET-MAD, first guess at the structure, which DFT may not use (14 atoms): 13 s on 4 vCPUs (Intel Xeon).", "r²SCAN+rVV10 single point, 2 runs (14 atoms): 17 s (72 k-points, light settings) and 25 s (36 k-points, spin-polarised) on 4 vCPUs (Intel Xeon).", "r²SCAN+rVV10 single point, 12 runs: from 4 s (14 atoms, 72 k-points, spin-polarised, light settings) to 44 s (28 atoms, 36 k-points, spin-polarised, light settings) on 16 vCPUs, summing to 3.1 min.", "r²SCAN+rVV10 relaxation (14 atoms, 108 k-points, 5 steps): 18 s on 16 vCPUs (Intel Xeon).", "r²SCAN+rVV10 single point with band energies (14 atoms, 144 k-points, bands at 104 k-points): 22 s on 16 vCPUs (Intel Xeon).", "r²SCAN+rVV10 single point with density of states (14 atoms, 72 k-points, 576-point k-mesh for the density of states): 22 s on 16 vCPUs (Intel Xeon).", "r²SCAN+rVV10+SOC single point with density of states (14 atoms, 72 k-points, 576-point k-mesh for the density of states): 44 s on 16 vCPUs (Intel Xeon).", "Together these used 82 vCPU-minutes."]}}